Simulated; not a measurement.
{"formula": "Fe3Nb(PO4)6", "space_group": "R3", "property": "Bader charges", "method": {"name": "r²SCAN+U (U = 2.5 eV on Fe), with Bader's analysis of the density", "program": "our DFT code", "known_error": "In our tests on over 100 crystals, our DFT code's and VASP's mean charges of an element differed by 0.01 e in the median, and by about 0.3 e at most, in perchlorates, where our DFT code's match a calculation with all the electrons."}, "notes": ["Sites are numbered by element in the order of the structure's list, and are given only where an element's atoms differ by 0.05 e or more.", "A Bader charge is not an oxidation state: in a salt it's usually smaller, and in an alloy it also counts how the atoms share the space.", "Our own script averages the atoms' charges, and gives any maximum of the density on a bond between two like atoms of a non-metal or metalloid to those atoms.", "Electrons between the atoms, as in an electride, count as an atom's unless the density has a maximum there.", "The remaining notes are on the crystal's structure and ground state.", "r²SCAN+U can choose the wrong magnetic order, or give one to a crystal that really has none."], "caution": "The crystal's structure or ground state is in some doubt; see the notes after the results.", "values": {"mean_charges_e": {"Fe": 2.1, "Nb": 3.03, "P": 3.91, "O": -1.37}, "charges_of_unlike_sites_e": {"O1": -1.4, "O2": -1.34, "O3": -1.34, "O4": -1.4, "O5": -1.32, "O6": -1.43, "O7": -1.32, "O8": -1.38}, "mean_basin_volumes_Å3": {"Fe": 7.3, "Nb": 8.8, "P": 2.8, "O": 16.3}}, "structure": {"cell": {"a": 8.518, "c": 22.05}, "sites": [["Fe", "3a", 0, 0, 0], ["Fe", "3a", 0, 0, 0.219], ["Fe", "3a", 0, 0, 0.5065], ["Nb", "3a", 0, 0, 0.7214], ["P", "9b", 0.0087, 0.7197, 0.1114], ["P", "9b", 0.0502, 0.3835, 0.2758], ["O", "9b", -0.0126, 0.8033, 0.7702], ["O", "9b", 0.0139, 0.8201, 0.0536], ["O", "9b", 0.07, 0.2159, 0.5567], ["O", "9b", 0.0822, 0.2254, 0.2659], ["O", "9b", 0.1362, 0.4854, 0.6144], ["O", "9b", 0.1474, 0.4814, 0.3347], ["O", "9b", 0.1774, 0.7197, 0.8309], ["O", "9b", 0.1949, 0.742, 0.1215]], "relaxed_in": "r²SCAN+U (U = 2.5 eV on Fe)", "starting_structure": "a calculated one from the Alexandria database"}, "ground_state": {"method": "r²SCAN+U", "program": "our DFT code", "energy_above_hull_meV_per_atom": 119, "magnetic_order": "ferrimagnetic"}, "notes_on_the_results": {"notes": ["The basins leave out 5% of the cell, where the density is under 0.001 electrons per bohr³.", "The remaining notes are on the crystal's structure and ground state.", "The Fe ions lie on a symmetry axis and, by a rough count from the net moment, may have their d level partly filled. Uniform strains that split it led to no clearly lower state, but no run started from a Jahn–Teller distortion that alternates from ion to ion. So r²SCAN+U could have missed a gap that needs such a distortion, or an order of the orbitals or charges.", "The ground state's Fermi level lies about 0.5 eV below a gap of about 2.1 eV, with 4 holes between them for every 34 atoms.", "The crystal comes out as a metal with its U, which suits insulators: a U favours moments, and an order of charges or orbitals that would open a gap can be missed."]}, "run_times": {"this_property": ["Our DFT code, r²SCAN+U single point with Bader charges (34 atoms, 6×6×6 k-mesh, spin-polarised): 2.6 min on 16 vCPUs (AMD EPYC)."]}}